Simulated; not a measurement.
{"formula": "Rh2GaB2", "space_group": "I4/mmm", "property": "electric field gradients and quadrupole couplings", "method": {"name": "r²SCAN", "program": "dft", "known_error": "In our tests on 74 crystals, 83 quadrupole couplings of various elements lay typically 10% from the measured ones, and within 25% four times in five, though small ones can be far off."}, "notes": ["The gradients are for atoms at rest. Vzz is the tensor's principal value of largest size. A coupling is the size of eQVzz/h, for the isotope's tabulated quadrupole moment Q (Stone, IAEA, INDC(NDS)-0833, 2021)."], "caution": "Some of these results are doubtful; see the notes after them.", "values": {"sites": {"Rh": {"Vzz_1e21_V_per_m2": -3.43, "asymmetry": 0.0}, "Ga": {"Vzz_1e21_V_per_m2": 2.02, "asymmetry": 0.0, "Vzz_axis": "along c", "isotope": "69Ga", "quadrupole_coupling_size_MHz": 8.34, "highest_NQR_line_MHz": 4.17}, "B": {"Vzz_1e21_V_per_m2": -1.06, "asymmetry": 0.0, "isotope": "11B", "quadrupole_coupling_size_MHz": 1.04, "highest_NQR_line_MHz": 0.518}}}, "structure": {"cell": {"a": 3.011, "c": 12.215}, "sites": [["Rh", "4e", 0, 0, 0.3758], ["Ga", "2a", 0, 0, 0], ["B", "4d", 0, 0.5, 0.25]], "relaxed_in": "r²SCAN", "starting_structure": "a calculated one from the Alexandria database"}, "ground_state": {"method": "r²SCAN", "program": "dft", "energy_above_hull_meV_per_atom": 97, "magnetic_order": "none"}, "notes_on_the_results": {"notes": ["By Löwdin's projections, Ga's p orbital along the axis of Vzz holds 0.68 electrons, and the two across it 0.77 each on average. These counts move charge from anions to cations, so they compare only between sites with like neighbours, and to about 0.03 electron. In our tests an imbalance of under 0.2 electron followed the gradient poorly.", "At Rh and B, a coarser mesh of k-points may change the gradient by up to a quarter, or by 0.04 × 10²¹ V/m² where it is small."]}, "run_times": {"this_property": ["r²SCAN single point with electric field gradients, 2 runs (5 atoms): 25 s (3,456 k-points) and 46 s (8,000 k-points) on 4 vCPUs (Intel Xeon).", "r²SCAN single point (5 atoms, 1,600 k-points): 15 s on 4 vCPUs (Intel Xeon).", "Together these used 5.7 vCPU-minutes."]}}